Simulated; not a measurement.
{"formula": "In(OH)3", "space_group": "R-3", "property": "relaxed structure and ground state", "method": {"name": "PBE", "program": "dft", "in_general": "The crystal is relaxed with density functional theory in a plane-wave PAW code, using PBE, a GGA functional, with spin. DFT starts from a learned potential's guess (PET-MAD or PET-OMat) where that lies near the starting structure, and from the starting structure too where the guess goes far. A few collinear magnetic orders are tried wherever a moment survives, and the relaxation keeps the starting symmetry unless such an order lowers it. All this is at 0 K, for perfectly ordered crystals, without zero-point energy, spin–orbit coupling, a Hubbard U or long-range dispersion forces.", "caveats": ["The real crystal is cubic, with each H in one of two places at random. This is an ordered model of it."]}, "values": {"volume_Å3_per_atom": 9.36, "density_g_per_cm3": 4.2, "formation_energy_eV_per_atom": -1.243, "band_gap_eV": 2.78, "least_direct_gap_eV": 2.86, "magnetic_order": "none"}, "structure": {"cell": {"a": 11.443, "c": 6.937}, "sites": [["In", "3a", 0, 0, 0], ["In", "9e", 0.5, 0, 0], ["O", "18f", 0.0062, 0.1636, 0.1747], ["O", "18f", 0.0538, 0.2725, 0.6055], ["H", "18f", 0.0233, 0.5985, 0.6499], ["H", "18f", 0.0741, 0.8805, 0.738]], "relaxed_in": "PBE", "starting_structure": "a calculated one from the Materials Project", "before_relaxation": {"space_group": "R-3", "cell": {"a": 11.299, "c": 6.842}, "sites": [["In", "3a", 0, 0, 0], ["In", "9e", 0.5, 0, 0], ["O", "18f", 0.0059, 0.1628, 0.1761], ["O", "18f", 0.0541, 0.2744, 0.6059], ["H", "18f", 0.0256, 0.6002, 0.6485], ["H", "18f", 0.0758, 0.8808, 0.7379]]}}, "notes_on_the_results": {"notes": ["Relaxed In(OH)₃: space group R-3, 28 atoms in the primitive cell, 9.36 Å³ per atom, 4.20 g/cm³", "Neighbours: In1 has 6 O at 2.20 Å [InO₆ octahedron]. In2 has 6 O (4 at 2.19 and 2 at 2.23 Å) [InO₆ octahedron, angles 87 to 93°]. O1 has 1 H at 1.00 Å and 2 In at 2.19 and 2.20 Å (In–O–In 133°). O2 has 1 H at 1.00 Å and 2 In at 2.19 and 2.23 Å (In–O–In 132°). H1 has 1 O at 1.00 Å, and faces 1 O at 1.87 Å (O–H···O 175°). H2 has 1 O at 1.00 Å, and faces 1 O at 1.70 Å (O–H···O 173°).", "Formation energy: −1.243 eV per atom, from tetragonal In (space group I4/mmm), O₂ molecules and H₂ molecules.", "Magnetism: no moments survive from a start with parallel spins.", "Band gap (PBE): 2.78 eV, indirect, from the zone-boundary point k = (0, 1, 0.5) to Γ. The least direct gap is 2.86 eV, at Γ. Here k is in the reciprocal axes of the conventional cell."]}, "run_times": {"this_calculation": ["The learned potential PET-MAD, first guess at the structure, which DFT may not use (28 atoms): 15 s on 4 vCPUs (AMD EPYC).", "PBE single point, 2 runs (28 atoms): 11 s (32 k-points, spin-polarised) and 11 s (175 k-points) on 4 vCPUs (AMD EPYC).", "PBE relaxation (28 atoms, 32 k-points, 7 steps): 10 s on 4 vCPUs (AMD EPYC).", "PBE single point with band energies, 2 runs (28 atoms, 32 k-points): 5 s (bands at 6 k-points) and 9 s (bands at 41 k-points) on 4 vCPUs (AMD EPYC).", "Together these used 4.1 vCPU-minutes."]}}